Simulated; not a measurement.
{"formula": "Zr6CN3", "space_group": "R3", "property": "orbital make-up of the electronic states", "method": {"name": "r²SCAN, with Löwdin's projections of the states", "program": "our DFT code", "known_error": "In our tests on 61 crystals, our DFT code and VASP agreed within 0.05 eV on a centre and 1 point on a share nine times in ten, but another choice of orbitals often changes a share by 10 to 60% of itself, and typically moves a centre by 0.1 eV, or by 0.3 for an early metal's d and 0.7 for a metal's p."}, "notes": ["Our DFT code projects the states on free atoms' orbitals, made orthogonal by Löwdin's method, and our own script averages over energy, so counts and shares are approximate.", "A shell's centre is the mean energy of the middle 80% of its filled states, over all its element's atoms, and its marks are the means around their 10% and 90% points. Its count includes its share of the bonds, so a formally empty shell has one too.", "What a shell has below the lowest energy that is counted, as in the 2s bands of N, O and F, is left out, so its count can be short.", "Energies are from the Fermi level, and states are counted down to −12 eV. A shell may have gaps between its marks, so its centre is a mean and needn't be a level. Weight in a distant band can pull a mark far out, and the centre too.", "Densities of states are of both spins, and are converged to about 5%, except beside narrow peaks and in dips. Those at the Fermi level are averaged over about 0.1 eV, so beside a steep edge they take in its tail.", "The rest of the states lies in shells that aren't named, such as most elements' outer s, or in no orbital, as between the atoms. Most metals' empty p shells aren't projected on, so their neighbours' counts and shares take in part of that weight."], "structure": {"cell": {"a": 5.675, "c": 15.818}, "sites": [["Zr", "9b", 0.0003, 0.674, 0], ["Zr", "9b", 0.0043, 0.3251, 0.4993], ["C", "3a", 0, 0, 0.0893], ["N", "3a", 0, 0, 0.4106], ["N", "3a", 0, 0, 0.588], ["N", "3a", 0, 0, 0.911]], "relaxed_in": "r²SCAN", "starting_structure": "a calculated one from the Alexandria database"}, "values": {"filled_shells": {"Zr 4d": {"electrons_per_atom": 2.7, "centre_eV": -2.34, "lower_mark_eV": -5.4, "upper_mark_eV": -0.3}, "C 2p": {"electrons_per_atom": 3.3, "centre_eV": -3.04, "lower_mark_eV": -4.7, "upper_mark_eV": -1.9}, "N 2p": {"electrons_per_atom": 4.1, "centre_eV": -4.47, "lower_mark_eV": -5.6, "upper_mark_eV": -2.9}}, "states_at_the_fermi_level_per_eV_per_atom": 0.61, "mean_states_per_eV_per_atom_in_ranges_from_the_fermi_level": {"−1.5 to 0 eV": 0.63, "−0.3 to 0 eV": 0.8, "0 to 0.3 eV": 0.42, "0 to 1.5 eV": 0.36}, "shares_at_the_fermi_level_percent": {"Zr 4d": 82, "N 2p": 5, "C 2p": 3, "the rest": 10}, "states_at_the_fermi_level_per_eV_per_atom_of_its_element": {"Zr 4d": 0.84, "C 2p": 0.18, "N 2p": 0.097}}, "ground_state": {"method": "r²SCAN", "program": "our DFT code", "energy_above_hull_meV_per_atom": 86, "magnetic_order": "none"}, "notes_on_the_results": {"notes": ["Within 1.5 eV of the Fermi level the density of states, per eV and atom and averaged over about 0.1 eV, is highest (0.83) at −0.95 eV. It stays above half of that from −1.38 to +0.13 eV. Within 1.5 eV of the Fermi level it is lowest (0.18) at +1.45 eV."]}, "run_times": {"this_property": ["Our DFT code, r²SCAN single point with density of states (10 atoms, 8×8×8 k-mesh, 14×14×14 k-mesh for the density of states): 51 s on 16 vCPUs (AMD EPYC)."]}}